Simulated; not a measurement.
{"formula": "La2SiCl2", "space_group": "P-3m1", "property": "electric field gradients and quadrupole couplings", "method": {"name": "r²SCAN+rVV10", "program": "dft", "known_error": "In our tests on 74 crystals, 83 quadrupole couplings of various elements lay typically 10% from the measured ones, and within 25% four times in five, though small ones can be far off."}, "notes": ["The gradients are for atoms at rest. Vzz is the tensor's principal value of largest size. A coupling is the size of eQVzz/h, for the isotope's tabulated quadrupole moment Q (Stone, IAEA, INDC(NDS)-0833, 2021)."], "caution": "The crystal's structure or ground state is in some doubt; see the notes after the results.", "structure": {"cell": {"a": 4.455, "c": 8.404}, "sites": [["La", "2d", "1/3", "2/3", 0.2016], ["Si", "1a", 0, 0, 0], ["Cl", "2d", "1/3", "2/3", 0.6279]], "relaxed_in": "r²SCAN+rVV10", "starting_structure": "a calculated one from the Alexandria database"}, "values": {"sites": {"La": {"Vzz_1e21_V_per_m2": 4.78, "asymmetry": 0.0, "isotope": "139La", "quadrupole_coupling_size_MHz": 23.8, "highest_NQR_line_MHz": 5.1}, "Si": {"Vzz_1e21_V_per_m2": -0.45, "asymmetry": 0.0}, "Cl": {"Vzz_1e21_V_per_m2": -0.79, "asymmetry": 0.0, "Vzz_axis": "along c", "isotope": "35Cl", "quadrupole_coupling_size_MHz": 1.57, "highest_NQR_line_MHz": 0.784}}}, "ground_state": {"method": "r²SCAN+rVV10", "program": "dft", "energy_above_hull_meV_per_atom": 14, "magnetic_order": "none"}, "notes_on_the_results": {"notes": ["By Löwdin's projections, Cl's p orbital along the axis of Vzz holds 1.82 electrons, and the two across it 1.80 each on average. These counts move charge from anions to cations, so they compare only between sites with like neighbours, and to about 0.03 electron. In our tests an imbalance of under 0.2 electron followed the gradient poorly.", "The remaining notes are on the crystal's structure and ground state.", "The crystal's strongest bonds, judged by their lengths, formed layers before its relaxation, and now form a three-dimensional network.", "At its size, the gap in r²SCAN+rVV10 is typically 20 to 40% too narrow, by our tests, and can be under half the real one."]}, "run_times": {"this_property": ["r²SCAN+rVV10 single point with electric field gradients (5 atoms, 375 k-points): 14 s on 4 vCPUs (Intel Xeon).", "r²SCAN+rVV10 single point (5 atoms, 375 k-points): 15 s on 4 vCPUs (Intel Xeon).", "Together these used 1.9 vCPU-minutes."]}}